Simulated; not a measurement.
{"material": "amorphous Sn₆₇In₂₄Zn₉ oxide", "nominal_atomic_percent": {"In": 8.6, "O": 64.16, "Sn": 24.01, "Zn": 3.23}, "how_its_cells_were_made": "The learned potential PET-MAD-S 1.6 cooled 6 melts of about 100 atoms (starting temperature 3400 to 3900 K) at 75 to 86 K/ps, with its pressure corrected to DFT's, to 45% of their starting temperature, and then to 300 K in a few ps. VASP, in r²SCAN+rVV10 without spin, then relaxed each glass's atoms and volume at 0 K. Springs kept the hot anions from pairing. So fast a quench leaves more disorder than a real glass has, and the composition may really crystallise or unmix.", "cell": "Number 6 of 6. One cell's values scatter about the glass's.", "atoms_in_the_cell": {"In": 10, "O": 66, "Sn": 24, "Zn": 3}, "structure": {"method": "A learned potential's quench, last relaxed in r²SCAN+rVV10 by our DFT code.", "cubic_cell_side_angstrom": 10.888, "positions_angstrom": {"In": [[2.21, 1.57, 5.83], [0.1, 10.82, 1.15], [10.35, 3.37, 7.17], [3.1, 4.09, 4.18], [2.62, 1.56, 2.12], [2.11, 1.74, 9.52], [8.36, 2.86, 1.16], [7.12, 6.26, 7.3], [8.23, 8.93, 10.59], [4.43, 4.22, 7.37]], "O": [[1.45, 3.4, 3.1], [6.01, 2.78, 7.58], [5.27, 3.75, 4.51], [9.5, 6.97, 7.51], [0.43, 4.88, 8.41], [6.23, 7.76, 0.51], [7.44, 5.46, 5.34], [8.02, 9.89, 8.62], [3.48, 5.97, 8.23], [3.61, 8.45, 2.04], [3.06, 7.38, 10.31], [6.02, 7.56, 3.49], [7.13, 1.82, 2.56], [7.13, 10.31, 0.98], [2.04, 6.31, 5.16], [8.61, 4.49, 8.11], [2.86, 3.61, 6.17], [0.63, 8.61, 0.63], [9.57, 1.36, 2.0], [3.44, 1.62, 4.14], [5.0, 6.11, 6.08], [3.42, 3.5, 9.16], [9.9, 6.7, 3.84], [1.28, 7.72, 7.15], [5.91, 7.67, 8.51], [1.49, 10.46, 5.84], [0.82, 0.75, 3.38], [8.21, 6.93, 9.8], [7.3, 5.16, 2.65], [8.73, 1.83, 7.38], [2.1, 10.65, 1.36], [3.85, 8.36, 4.98], [3.62, 1.64, 0.05], [0.31, 2.28, 5.58], [6.16, 1.29, 5.27], [8.76, 7.55, 1.38], [1.28, 6.23, 2.34], [3.47, 8.89, 7.78], [7.41, 8.08, 6.15], [5.71, 0.38, 9.01], [9.91, 4.01, 2.37], [10.49, 10.06, 7.83], [1.88, 10.38, 9.56], [6.06, 2.66, 10.77], [2.57, 4.78, 0.34], [4.18, 3.12, 2.17], [10.07, 8.66, 5.54], [10.69, 5.69, 0.17], [5.36, 5.37, 0.35], [6.54, 9.97, 3.57], [10.31, 4.92, 5.65], [9.67, 10.49, 10.55], [0.3, 1.84, 8.53], [5.65, 10.0, 6.65], [8.8, 3.02, 4.46], [9.13, 0.3, 4.61], [3.95, 5.76, 3.28], [4.61, 9.69, 10.85], [8.11, 4.5, 10.81], [1.06, 2.4, 0.63], [9.81, 9.63, 2.62], [6.03, 5.05, 8.69], [8.47, 2.04, 10.03], [3.31, 1.03, 7.52], [1.07, 8.51, 3.59], [4.87, 0.4, 2.08]], "Sn": [[4.24, 3.66, 0.21], [2.6, 9.1, 0.23], [9.5, 0.69, 8.87], [8.91, 4.98, 4.07], [5.41, 0.69, 0.08], [4.83, 6.68, 9.8], [5.36, 1.95, 3.51], [7.39, 6.13, 0.85], [5.28, 1.0, 7.11], [0.06, 10.08, 4.42], [5.5, 9.12, 1.89], [3.28, 7.22, 6.64], [0.87, 4.41, 1.34], [8.95, 8.88, 7.18], [8.17, 0.02, 2.79], [5.8, 5.64, 4.13], [2.72, 7.34, 3.44], [5.87, 8.82, 5.1], [10.64, 7.59, 2.12], [10.55, 2.38, 3.67], [1.61, 9.68, 7.7], [9.74, 5.73, 9.31], [0.07, 6.8, 5.75], [7.23, 3.37, 9.12]], "Zn": [[2.07, 5.15, 9.36], [8.03, 1.65, 5.63], [5.22, 9.43, 8.58]]}}, "density": {"method": "The volume that VASP's r²SCAN+rVV10 gave after the learned potential's quench.", "known_error": "It was 4% from the measured density (root mean square) in 45 oxide glasses and dense films.", "g_per_cm3": 6.75}, "thermal_conductivity": {"method": "Calculated by the harmonic theory of Allen and Feldman, in r²SCAN+rVV10 without spin, by our plane-wave PAW DFT code. That relaxed the cell's atoms again at its volume, to 0.003 eV/Å, and found its force constants by perturbation theory, at 500 eV and Γ. They were interpolated to 4×4×4 wavevectors, with the long-ranged forces of the Born charges. A mode's diffusivity sums its couplings to the others by the heat flux, and we gave that sum's delta function a Gaussian's standard deviation of 1 meV, which is four spacings of the lower half of the modes. The modes have Bose–Einstein statistics, and the structure is frozen at every temperature. Anharmonicity, the long free paths of sound waves, any electrons' heat and a film's interfaces are left out.", "known_error": "It usually reads low, and it failed its check on films. For about 55 bulk oxide glasses at room temperature, it gave a median 0.8 of the measured value, and 0.65 to 1.1 for eight in ten. About a quarter of those were measured as diffusivities, which we multiplied by our own heat capacities. For 19 oxide and nitride films the median was 0.8 too, but that range was 0.5 to 1.6, and it predicted the changes between one laboratory's films no better than assuming none. In–Zn and In–Ga–Zn oxides read 0.45 to 0.75, and no oxide of Hf or Zr could be checked. Other temperatures are nearly unchecked, and the cold values can be much lower still, as Si₃N₄'s was at 100 K.", "at_300_k_w_per_m_k": 0.836, "along_x_y_and_z_at_300_k_w_per_m_k": [0.827, 0.86, 0.821], "by_temperature_w_per_m_k": {"100 K": 0.451, "150 K": 0.606, "200 K": 0.712, "250 K": 0.785, "300 K": 0.836, "400 K": 0.898, "500 K": 0.932, "600 K": 0.952}}, "dielectric_response": {"method": "Perturbation theory in r²SCAN+rVV10 by our DFT code, on a shifted 2×2×2 mesh, with the ions' part from the harmonic modes at Γ. One soft mode can dominate that part in a cell.", "known_error": "These weren't themselves checked against measurements. In 356 oxide cells both constants were a median 2% above those of a method in VASP, whose static constant erred by about 25% against measured oxides. That one was 1.6 to 1.8 times too high for five of nine films with much La or Zr, and only 0.4 to 0.6 of the four highest measured constants, those of Nb₂O₅, SrTa₂O₆, LaLuO₃ and a bismuth borate.", "electronic_dielectric_constant": 4.43, "static_dielectric_constant": 16.8, "mean_born_charges_e": {"In": 3.4, "O": -2.12, "Sn": 4.13, "Zn": 2.24}}, "run_times": ["r²SCAN+rVV10 relaxation, perturbation theory with a field and Allen–Feldman sums in our DFT code (103 atoms): 737 s on 16 vCPUs (AMD EPYC)."]}